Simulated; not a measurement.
{"material": "amorphous Si₅₅H₄₅ at 1.650 g/cm³", "family": "covalent amorphous films", "design": {"base": "Si", "second": "H", "second_percent": 45, "third": null, "third_percent": 0, "fourth": null, "fourth_percent": 0, "packing": 80}, "nominal_atomic_percent": {"H": 45.0, "Si": 55.0}, "method": "One cell of this glass, which learned potentials quenched from the melt and DFT then relaxed. One cell's values scatter about the glass's. Springs hindered gas molecules from forming while it was hot, and where there is Si they also hinder any O from bonding to C or H. The density is an input. So fast a quench leaves far more dangling bonds than a real film has, and the composition may really crystallise or unmix. VASP then calculated the cells in r²SCAN+rVV10 at one k-point, without spin. A cell counts as relaxed if no force is over 0.15 eV/Å. A learned potential proposes how the ions follow a strain or a field, and directions in which it slides are pinned. That can leave one cell's modulus a fifth too high. The moduli are Voigt's averages, an upper bound. Neighbours are counted within 0.4 Å of the sum of their covalent radii but not across four-membered rings, and their means are over the atoms other than hydrogen. The mean bond length averages each kind of bond's median, and leaves out bonds to hydrogen. The formation energy is from the elements' crystals and molecules, whose runs had their own cutoff and k-meshes, with no correction. The electrons' responses are plain r²SCAN's. The spectrum is of independent electrons on a finer mesh, with the empty bands raised by HSE06's shift. The index is at 633 nm, from ε∞ in a finite field, with that spectrum's dispersion. A defect's absorption can pull a cell's index below √ε∞.", "check_against_measurements": {"summary": "Against measurements on deposited films, at their measured densities, this method's mean error, and its root-mean-square error in a change, were: Young's modulus 15% high and 31% (9 cases, and 4 with no value); index 31% high and 76% (10 cases, and 7 with no value); dielectric constant κ 4% low and 23% (13 cases, and 1 with no value). Over amorphous materials of all sorts, they were 1% high and 2% for 50 bond lengths, and 1% high and 13% for 53 coordination numbers. The index did no better than predicting no change. No formation energy or thermal conductivity was compared.", "properties": {"Young's modulus": {"bar": "missed, with an error in a change of 31%, against a bar of 22% and 143% for predicting no change", "least_change_taken_as_resolved": "37%"}, "dielectric constant κ": {"bar": "missed, with an error in a change of 23%, against a bar of 15% and 40% for predicting no change", "least_change_taken_as_resolved": "27%"}, "mean bond length": {"bar": "missed, with an error in a change of 2.7% among films, against a bar of 2% and 22% for predicting no change", "least_change_taken_as_resolved": "4%"}, "mean coordination number": {"bar": "missed, with an error in a change of 13% (15% among films), against a bar of 10% and 69% for predicting no change", "least_change_taken_as_resolved": "17%"}}, "failed": {"refractive index": "an error in a change of 76%, against a bar of 3.5% and 18% for predicting no change"}}, "atoms_in_the_cell": {"H": 66, "Si": 81}, "density_g_per_cm3": 1.65, "youngs_modulus_gpa": 34.705, "mean_coordination": 3.988, "mean_bond_length_angstrom": 2.343, "formation_energy_ev_per_atom": 0.149, "pressure_gpa": 0.54, "bulk_modulus_gpa": 22.373, "shear_modulus_gpa": 13.977, "failures": [], "structure_from_the_learned_potential": {"cubic_cell_side_angstrom": 13.307, "positions_angstrom": {"H": [[5.072, 4.259, 3.816], [5.059, 3.079, 11.44], [2.216, 3.609, 12.913], [12.513, 5.947, 8.926], [4.909, 1.46, 3.597], [5.032, 5.784, 11.318], [12.808, 11.561, 10.691], [0.213, 5.886, 12.986], [0.504, 0.439, 10.677], [7.318, 4.385, 2.764], [4.586, 2.217, 5.956], [0.813, 1.82, 6.348], [0.479, 2.337, 4.083], [11.383, 0.516, 1.099], [1.466, 8.897, 9.797], [6.787, 13.201, 8.977], [12.685, 4.238, 5.013], [12.562, 3.355, 12.763], [12.148, 4.873, 1.433], [6.466, 3.998, 6.973], [8.926, 1.772, 10.37], [2.86, 5.542, 8.661], [8.814, 5.801, 9.173], [11.327, 1.519, 9.469], [0.084, 0.626, 8.27], [4.722, 4.413, 9.486], [10.498, 13.193, 7.156], [11.67, 0.104, 11.085], [4.603, 0.464, 10.72], [0.325, 3.112, 1.791], [10.345, 3.653, 9.031], [6.396, 6.402, 9.208], [8.06, 5.65, 6.261], [7.722, 4.899, 11.089], [13.244, 11.189, 5.029], [6.482, 8.179, 4.952], [8.308, 0.116, 5.477], [8.342, 3.995, 13.029], [12.571, 9.763, 9.305], [12.07, 11.983, 8.397], [4.363, 5.366, 0.525], [2.928, 4.222, 7.083], [6.028, 1.788, 7.833], [2.474, 3.724, 4.825], [4.293, 13.052, 13.031], [10.826, 5.446, 4.799], [0.966, 8.094, 5.798], [5.997, 0.975, 12.362], [6.128, 6.389, 3.445], [0.575, 7.536, 8.043], [10.727, 1.776, 5.911], [12.687, 4.8, 7.329], [2.659, 0.807, 8.571], [8.331, 3.546, 4.765], [6.028, 0.29, 5.934], [9.208, 7.282, 7.465], [7.462, 6.386, 1.918], [3.733, 2.29, 9.593], [4.988, 1.555, 1.2], [2.679, 1.12, 11.956], [2.225, 4.824, 2.611], [9.162, 10.844, 5.61], [3.667, 12.979, 3.908], [12.713, 3.43, 9.242], [2.543, 0.5, 1.273], [1.066, 3.044, 10.925]], "Si": [[6.529, 9.063, 7.724], [7.839, 0.675, 2.329], [5.848, 8.755, 11.427], [5.745, 6.864, 7.943], [11.855, 8.86, 10.25], [8.91, 8.46, 0.052], [5.379, 8.418, 0.583], [5.526, 0.855, 2.394], [2.594, 11.408, 10.946], [5.185, 1.151, 6.796], [9.193, 10.578, 1.023], [0.235, 0.522, 6.8], [3.535, 6.865, 8.719], [13.101, 7.347, 5.266], [1.737, 8.365, 8.437], [10.454, 12.773, 11.638], [11.292, 3.639, 12.042], [9.379, 7.986, 4.39], [0.249, 7.225, 2.97], [10.967, 7.404, 0.083], [0.939, 6.126, 11.701], [10.058, 5.912, 3.606], [11.711, 6.204, 1.947], [10.83, 12.566, 3.938], [5.397, 5.575, 4.435], [9.354, 11.584, 9.953], [3.639, 0.004, 11.737], [4.39, 7.055, 10.866], [11.179, 11.351, 0.044], [2.469, 10.083, 7.088], [11.419, 2.96, 9.789], [8.681, 5.94, 10.643], [5.621, 11.821, 2.074], [11.355, 8.887, 5.102], [2.676, 7.542, 12.289], [11.305, 1.076, 2.481], [2.72, 10.03, 3.297], [3.452, 13.198, 7.698], [8.619, 4.08, 3.403], [4.097, 10.189, 1.367], [0.138, 1.951, 2.696], [5.723, 10.31, 9.589], [2.028, 4.023, 11.493], [8.832, 8.687, 7.78], [7.532, 12.205, 0.775], [0.534, 12.409, 11.326], [10.796, 5.849, 11.635], [5.873, 9.436, 5.487], [2.366, 12.259, 3.898], [8.43, 12.687, 4.182], [8.357, 9.423, 2.95], [8.081, 8.105, 11.252], [7.355, 7.828, 1.589], [1.846, 12.244, 6.216], [3.567, 8.993, 5.254], [0.679, 9.996, 0.336], [12.317, 10.665, 3.97], [8.925, 1.2, 11.758], [11.399, 0.444, 5.87], [6.611, 5.357, 6.394], [9.566, 9.255, 9.903], [12.463, 6.627, 10.24], [1.329, 0.073, 2.032], [10.642, 11.825, 8.039], [2.748, 9.851, 12.711], [7.076, 12.165, 10.008], [3.767, 6.705, 0.831], [7.044, 13.277, 12.077], [0.545, 9.487, 2.573], [6.863, 10.931, 3.922], [2.288, 4.77, 5.865], [4.063, 3.475, 10.412], [3.664, 11.144, 8.851], [10.089, 10.143, 6.555], [3.373, 6.619, 4.856], [2.405, 6.305, 2.734], [12.088, 9.301, 12.53], [9.423, 2.353, 2.102], [13.286, 5.139, 6.021], [9.388, 2.943, 13.175], [0.075, 12.209, 0.359]]}}, "structure_relaxed_by_dft": {"cubic_cell_side_angstrom": 13.307, "positions_angstrom": {"H": [[5.07, 4.278, 3.827], [5.122, 3.188, 11.459], [2.204, 3.593, 12.838], [12.475, 5.977, 8.868], [4.843, 1.506, 3.491], [5.087, 5.796, 11.274], [12.741, 11.607, 10.706], [0.207, 5.875, 12.928], [0.521, 0.462, 10.701], [7.334, 4.363, 2.683], [4.548, 2.07, 5.792], [0.8, 1.782, 6.34], [0.515, 2.306, 4.146], [11.421, 0.489, 1.155], [1.451, 8.878, 9.814], [6.791, 13.269, 9.012], [12.713, 4.274, 4.893], [12.623, 3.344, 12.723], [12.152, 4.859, 1.375], [6.289, 3.997, 7.028], [8.894, 1.833, 10.403], [2.864, 5.579, 8.691], [8.768, 5.773, 9.198], [11.264, 1.525, 9.426], [0.078, 0.621, 8.316], [4.746, 4.422, 9.419], [10.42, 13.195, 7.214], [11.672, 0.193, 11.111], [4.568, 0.437, 10.726], [0.33, 3.119, 1.857], [10.331, 3.704, 9.041], [6.425, 6.438, 9.23], [8.069, 5.488, 6.35], [7.715, 4.941, 11.19], [13.199, 11.145, 5.032], [6.455, 8.219, 4.956], [8.302, 0.169, 5.498], [8.433, 4.081, 13.129], [12.556, 9.799, 9.294], [12.121, 12.03, 8.421], [4.367, 5.369, 0.54], [2.908, 4.252, 7.097], [6.196, 1.554, 7.489], [2.506, 3.767, 4.81], [4.303, 12.915, 13.035], [10.812, 5.449, 4.758], [0.95, 8.12, 5.762], [5.96, 0.944, 12.384], [6.186, 6.396, 3.472], [0.605, 7.492, 8.036], [10.678, 1.716, 5.974], [12.632, 4.738, 7.247], [2.713, 0.865, 8.545], [8.299, 3.579, 4.74], [5.811, 0.01, 5.661], [9.22, 7.277, 7.602], [7.45, 6.396, 1.933], [3.852, 2.254, 9.632], [5.033, 1.544, 1.092], [2.672, 1.061, 12.044], [2.251, 4.845, 2.615], [9.236, 10.87, 5.674], [3.655, 12.974, 3.948], [12.709, 3.416, 9.211], [2.585, 0.471, 1.328], [1.099, 3.081, 10.789]], "Si": [[6.541, 9.088, 7.733], [7.838, 0.681, 2.328], [5.857, 8.773, 11.452], [5.769, 6.886, 7.958], [11.843, 8.887, 10.241], [8.935, 8.45, 0.088], [5.39, 8.431, 0.606], [5.514, 0.872, 2.329], [2.559, 11.374, 10.942], [5.166, 0.977, 6.59], [9.208, 10.571, 1.06], [0.211, 0.502, 6.842], [3.564, 6.891, 8.72], [13.082, 7.354, 5.254], [1.742, 8.355, 8.446], [10.456, 12.862, 11.669], [11.334, 3.63, 12.034], [9.222, 7.922, 4.534], [0.237, 7.21, 2.959], [10.991, 7.396, 0.068], [0.945, 6.131, 11.648], [10.043, 5.965, 3.577], [11.707, 6.18, 1.926], [10.797, 12.535, 3.949], [5.421, 5.59, 4.447], [9.374, 11.664, 9.973], [3.628, 13.258, 11.76], [4.414, 7.065, 10.866], [11.169, 11.371, 0.033], [2.442, 10.074, 7.094], [11.404, 2.966, 9.764], [8.676, 5.952, 10.669], [5.621, 11.83, 2.074], [11.292, 8.835, 5.044], [2.686, 7.529, 12.283], [11.318, 1.068, 2.535], [2.701, 10.026, 3.297], [3.44, 13.179, 7.695], [8.623, 4.114, 3.383], [4.095, 10.198, 1.376], [0.155, 1.945, 2.753], [5.746, 10.329, 9.615], [2.057, 4.034, 11.417], [8.846, 8.699, 7.817], [7.547, 12.188, 0.789], [0.514, 12.415, 11.328], [10.818, 5.847, 11.615], [5.862, 9.487, 5.495], [2.348, 12.255, 3.916], [8.405, 12.72, 4.208], [8.386, 9.424, 2.995], [8.1, 8.133, 11.287], [7.363, 7.845, 1.63], [1.81, 12.223, 6.234], [3.558, 9.011, 5.264], [0.682, 9.992, 0.327], [12.281, 10.63, 3.952], [8.903, 1.266, 11.793], [11.358, 0.383, 5.922], [6.593, 5.331, 6.436], [9.551, 9.321, 9.934], [12.454, 6.648, 10.19], [1.334, 0.062, 2.045], [10.702, 11.816, 8.048], [2.755, 9.841, 12.717], [7.08, 12.211, 10.024], [3.776, 6.712, 0.838], [7.051, 13.295, 12.112], [0.526, 9.476, 2.56], [6.869, 10.952, 3.928], [2.285, 4.802, 5.864], [4.128, 3.496, 10.393], [3.669, 11.135, 8.861], [10.153, 10.103, 6.584], [3.39, 6.639, 4.86], [2.411, 6.33, 2.741], [12.081, 9.316, 12.522], [9.44, 2.348, 2.138], [13.272, 5.138, 5.968], [9.439, 2.981, 13.22], [0.082, 12.21, 0.364]]}}, "run_times": ["melt and quenches on learned NEPs in LAMMPS, and an anneal on PET-MAD-S 1.6, 6 runs (146 to 147 atoms): 6,146 to 6,709 s each on 4 vCPUs (AMD EPYC).", "r²SCAN+rVV10 relaxation in VASP, 6 runs (146 to 147 atoms): 309 to 954 s each on 16 vCPUs (AMD EPYC, Intel Xeon).", "r²SCAN response to a field in VASP, with no result, 3 runs: 70 to 124 s each on 16 vCPUs (AMD EPYC).", "r²SCAN+rVV10 elastic constants in VASP, 6 runs (146 to 147 atoms): 751 to 1,711 s each on 16 vCPUs (AMD EPYC, Intel Xeon).", "HSE06 levels in VASP, 4 runs (146 to 147 atoms): 102 to 495 s each on 16 vCPUs (AMD EPYC, Intel Xeon).", "r²SCAN optical spectrum in VASP, 4 runs (146 to 147 atoms): 640 to 768 s each on 16 vCPUs (AMD EPYC, Intel Xeon).", "r²SCAN response to a field in VASP (147 atoms): 1,012 s on 16 vCPUs (AMD EPYC).", "r²SCAN+rVV10 force constants in VASP (147 atoms): 729 s on 16 vCPUs (AMD EPYC)."]}